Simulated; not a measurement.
{"formula": "PbO", "space_group": "P4/nmm", "property": "refractive index and optical absorption", "method": {"name": "r²SCAN+rVV10 by independent particles, moved to HSE06's gap, without excitons, local fields, phonons or spin–orbit coupling", "program": "dft", "known_error": "In our tests on 54 crystals with direct gaps over 1.2 eV, it missed the refractive index measured below the gap by 3% on average, while Abbe numbers were about a quarter too high, and absorption near the edge was often only half the measured."}, "notes": ["Local fields would lower the index and the absorption most for light polarised perpendicular to its layers. In our tests on four layered semiconductors, that index less the one within the layers was 0.2 to 0.6 too high, so a large birefringence may be half the real one, and a small one many times too small or of the wrong sign.", "The onsets share the error of HSE06's gap. In our tests on 150 semiconductors to which it gave 1 to 4 eV, HSE06 missed the measured gap by 0.3 eV on average, and was up to about 1 eV too narrow in ionic ones.", "The remaining notes are on the crystal's structure and ground state.", "The gap in r²SCAN+rVV10 is typically 20 to 30% too narrow, by our tests."], "caution": "Some of these results are doubtful; see the notes after them.", "values": {"refractive_index_at_long_wavelengths": 2.42, "electronic_permittivity": 5.84, "refractive_index_at_589_nm": 2.56, "refractive_index_at_589_nm_by_polarisation": {"across c": 2.6, "along c": 2.49}, "birefringence_at_long_wavelengths": 0.092, "birefringence_at_589_nm": 0.103, "abbe_number": null, "onset_of_direct_absorption_at_1_per_μm_eV": 3.27, "onset_above_band_gap_eV": 1.38, "onset_of_direct_absorption_at_10_per_μm_eV": 3.86, "direct_absorption_at_589_nm_per_μm": 0, "efficiency_of_an_ideal_solar_cell_0.5_μm_thick_by_direct_absorption_percent": 1.3}, "measured": ["The measured refractive index is 2.535, for light of 671 nm polarised along c (quoted by Fleischer et al., U.S. Geological Survey Bulletin 1627, 1984).", "The measured refractive index is 2.665, for light of 671 nm polarised in the basal plane (quoted by Fleischer et al., U.S. Geological Survey Bulletin 1627, 1984).", "An index that is measured with visible or near-infrared light lies above its long-wavelength limit, and the more so the nearer the light is to the gap.", "Measured: refractive index 2.665 (litharge).", "Measured: refractive index 2.67 (litharge, at 670.8 nm, in the basal plane).", "Measured: refractive index 2.65 (litharge).", "Measured: refractive index 2.665 (litharge, at 671 nm, in the basal plane, lithium line).", "Measured: refractive index 2.61 (litharge, average index, visible).", "Measured: refractive index 2.64 (red tetragonal, single crystal, in the basal plane).", "Measured: refractive index 2.535 (litharge, at 671 nm, along c, lithium line).", "Measured: size of the birefringence 0.13 (litharge, at 671 nm, ordinary minus extraordinary index, Li light)."], "structure": {"origin_choice": 2, "cell": {"a": 3.978, "c": 5.012}, "sites": [["Pb", "2c", 0.25, 0.25, 0.2363], ["O", "2a", 0.75, 0.25, 0]], "relaxed_in": "r²SCAN+rVV10", "starting_structure": "a measured one from the Crystallography Open Database"}, "ground_state": {"method": "r²SCAN+rVV10", "program": "dft", "energy_above_hull_meV_per_atom": 0, "magnetic_order": "none"}, "notes_on_the_results": {"notes": ["Every transition is moved up by 0.57 eV, which makes the least direct gap 3.23 eV, as in HSE06. The band gap in HSE06 is 1.89 eV, and without phonons nothing is absorbed between the two.", "The transition across r²SCAN+rVV10's least direct gap, at M, is allowed: its Kane energy 2|p|²/m is 1.8 eV, as a mean over polarisations (2.6 across c and 0.00 along c). Several states lie at each end, and the Kane energy is summed over those at one end.", "The polarisations' onsets lie close together: their spread, from where one reaches 1 per μm to where all do, is 0.03 eV.", "Up to 10 eV, the mean ε₂, smoothed, has peaks of 12 at 5.4 eV and 6.0 at 7.9 eV.", "The mean index rises by 0.1256 from 656 to 486 nm, for an Abbe number of 12.5, which doesn't count, since the crystal absorbs at or near those wavelengths.", "Sunlight (AM1.5G) offers 17.2 mA/cm² above the band gap of 1.89 eV, of which a film 500 nm thick on a mirror, with no reflection at its front, absorbs 0.9. With only the radiative loss of a perfect absorber with that gap, a film's efficiency would be 1.3%. That counts only direct absorption. With so indirect a gap a real film also absorbs with a phonon's help, as silicon does, and could be far more efficient.", "Spin–orbit coupling, which is left out, narrows the least direct gap by 0.19 eV, and may move the onsets by as much."]}, "run_times": {"this_property": ["HSE06 single point with band energies (4 atoms, 216 k-points, bands at 1 k-point): 24 s on 16 vCPUs (Intel Xeon).", "r²SCAN+rVV10 single point with independent-particle optics, 2 runs (4 atoms, 192 k-points): 3 s (1 k-point for the optics, 9 empty bands) and 9 s (17 empty bands) on 4 vCPUs (AMD EPYC).", "Together these used 7.2 vCPU-minutes."]}}